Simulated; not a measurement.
{"formula": "Ca2HgSn", "space_group": "Fm-3m", "property": "spin–orbit splittings at the band edges", "method": {"name": "r²SCAN with spin–orbit coupling", "program": "dft", "known_error": "In our tests on 11 semiconductors with no atom heavier than tellurium, r²SCAN's split-off energies were typically 5% under the measured ones (in Carrier and Wei, arXiv:cond-mat/0403409), while its gaps are usually too narrow, and its spin splittings have had only one test against measurement (Sakano et al., arXiv:1205.3005)."}, "notes": ["The bands, and so the gap, were made self-consistent with spin–orbit coupling, with no atom moved.", "The remaining notes are on the crystal's structure and ground state.", "With spin–orbit coupling a gap in r²SCAN is usually too narrow, so it needn't be nearer the real one than the gap without."], "caution": "The crystal's structure or ground state is in some doubt; see the notes after the results.", "values": {"r²SCAN_gap_without_the_coupling_eV": 0.15, "r²SCAN_gap_with_the_coupling_eV": 0.0}, "structure": {"cell": {"a": 7.647}, "sites": [["Ca", "8c", 0.25, 0.25, 0.25], ["Hg", "4a", 0, 0, 0], ["Sn", "4b", 0.5, 0.5, 0.5]], "relaxed_in": "r²SCAN", "starting_structure": "a calculated one from the Open Quantum Materials Database"}, "ground_state": {"method": "r²SCAN", "program": "dft", "energy_above_hull_meV_per_atom": 0, "magnetic_order": "none"}, "notes_on_the_results": {"notes": ["With the coupling any gap is under 0.05 eV in this functional, so there are no band edges to tell of.", "HSE06 with the coupling keeps a gap, of 0.05 eV.", "The remaining notes are on the crystal's structure and ground state.", "In r²SCAN, a gap as narrow as this crystal's is often half the real one, or less.", "Spin–orbit coupling takes the ground state's density of states at the Fermi level from 0.00 to 0.03 per eV per atom."]}, "run_times": {"this_property": ["r²SCAN+SOC single point with band energies (4 atoms, 5×5×5 k-mesh, with a search for the band edges over many further k-points): 7 s on 16 vCPUs (Intel Xeon)."]}}